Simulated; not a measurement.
{"property": "hyperfine couplings of a paramagnetic defect, as ESR and ENDOR would see them", "host": "polar orthorhombic HfO₂", "formula": "HfO2", "defect": "Sr on a site of Hf next to Y on a site of Hf", "symbol": "Sr_Hf–Y_Hf", "charge": 0, "spin_S": "1/2", "method": "Every coupling is calculated by DFT, and not measured, in the plane-wave PAW program VASP 6.6.1 (a patched build), with the tensors as in Szász, Hornos, Marsman and Gali (Phys. Rev. B 88, 075202). Each is under its method's name: the screened hybrid HSE06; DD-PBE0, an unscreened hybrid with a share of 1/ε∞ = 0.212 of exact exchange (with ε∞ from r²SCAN in our DFT code); the meta-GGA r²SCAN; or the GGA PBEsol. With less exact exchange a trapped carrier tends to spread further. The cell has 144 sites, on r²SCAN's lattice from our DFT code, with the Γ point alone, a cutoff of 400 eV and the PAW files Hf_sv, O, Sr_sv_GW and Y_sv. The starting structure and the spin came from an earlier search over sites, shapes and spins, in r²SCAN and HSE06 in our DFT code. HSE06 relaxed it at that spin, aiming at forces under 0.05 eV/Å. Each method was then made self-consistent at that one structure and spin, from HSE06's orbitals. The contact term includes VASP's perturbative term for the core's polarisation at O, which VASP finds with a GGA's potential in every method. It leaves out the frozen core's polarisation at Hf, Sr and Y. No quadrupole coupling is given for Hf, as the field gradient there depends too much on the PAW file or on spin–orbit coupling. The calculation is scalar-relativistic, with no spin–orbit coupling, and so has no g shift and no orbital term. It has no vibrations either. Nuclear spins, moments and abundances are from EasySpin's table, after Stone (IAEA INDC(NDS)-0658 and 0650).", "lab_check": "For nuclei other than transition-metal guests' own, the method passed its check against 73 measured couplings of 45 centres: HSE06's median error in a coupling's size was 7%, with 65 within 30%. DD-PBE0's was 7%, r²SCAN's 10% and PBEsol's 19%. HSE06's median error in 16 measured quadrupole couplings' sizes was 8%, and 58 of 71 centres had the point group of their source's model. Signs weren't checked, and many of the measured values were read from abstracts or from others' tables. Another 8 measured centres have no finished calculation.", "known_error": "In tests in HSE06 on a few centres, the largest coupling of the atom with the most spin changed by up to 7% in a cell twice as large (5 centres, in SiC, AlN, Si₃N₄ and HfO₂), by up to 3% with a higher cutoff and finer grids (9 centres), and by under 1% when relaxed further (10). In the first two of those tests, weaker couplings changed by up to 11% and 6%. All of those were at the Γ point. For five more centres in smaller cells of InGaZnO₄, In₂O₃ and ZnO, three of them at a mean-value point, the higher cutoff and finer grids changed none by over 4%. In narrower gaps the spin reaches further, and the errors are larger: for Se⁺ in Si, in PBEsol, 512 sites on a mesh changed the nearest Si's coupling by about 20%, and a weaker one by over a factor of two. Each PAW file was tested on a few small radicals or free ions, against all-electron X2C in PySCF in the same functional, with the coupling's operator by our own code. Each isotope below has VASP's error in a for the worst test with s-like spin, and for the worst with pure p or d spin, whose a comes from polarisation alone, where there was such a test. Those errors are percentages of the all-electron HSE06 value, and a positive one lies on the side away from zero. With p or d spin, much of r²SCAN's and PBEsol's difference from HSE06 in a is this error in the core's treatment, so b and the atoms' spins compare the functionals more fairly. The field gradients weren't tested in that way. Quadrupole couplings of B, Zn, Ga, Ge and In may be somewhat off. Searching 61 defects again, with three times the random moves, found a lower state at 7 of their 183 stable charges (4%).", "definitions": "Couplings are for H = S·A·I, with the state's whole spin S, and include the sign of the isotope's magnetic moment. The isotropic part a is the contact term. The axial part b is half of the dipolar principal value of largest size, so an axial tensor has a + 2b along its axis and a − b across it. At g = 2, 28.0 MHz splits a line by 1 mT. Vzz is the electric field gradient's principal value of largest size, and η is |Vxx − Vyy|/|Vzz|. In the methods other than HSE06, b and Vzz are from the principal values whose axes lie nearest to HSE06's. An atom's spin is the net spin, in electrons, of all the space that is nearer to it than to any other atom, so a vacancy's is shared among its neighbours. The parts by angular momentum are those within its PAW sphere, which misses much of a diffuse orbital and can take in some of a neighbour's. Places are in Å from the defect's middle. They and the axes are in the Cartesian frame of the primitive cell below. A small v is a vacancy.", "notes": ["The search met a lower state, at this charge or another, in which the host had rearranged further or another defect had formed. That state wasn't taken as a start.", "In the search for starts this host's cell held electrons even around isovalent Zr, so a weakly held electron may be partly the host's own."], "structure_in_HSE06": {"in_words": "One Sr lies on a 7-fold site of Hf, with 8 O at 2.33 to 2.86 Å. One Y lies 0.45 Å from a 7-fold site of Hf, with 8 O at 2.10 to 2.53 Å. Those two atoms are 3.66 Å apart. Of the host's other atoms, these have drawn together: O–O from 2.52 to 1.47 Å.", "atoms_as_element_x_y_z_spin": ["Sr 1.40 -1.18 -0.14 0.00", "Y -1.40 1.18 0.14 0.00", "O -2.62 2.46 1.28 0.00", "O -1.91 -0.57 -0.92 0.00", "O 0.58 1.07 -0.89 0.00", "O -0.26 0.15 1.79 0.06", "O 0.04 -2.47 1.24 0.00", "O -2.71 2.37 -1.38 0.00", "O 3.39 -0.23 -0.99 0.00", "O 0.14 2.42 -1.27 0.00", "O -0.13 -2.50 -1.49 0.00", "O 0.12 2.76 1.24 0.00", "O 2.34 -0.16 1.90 0.70", "O 2.73 -2.84 -1.44 0.00", "O 2.81 -2.74 1.24 0.00", "O -2.96 -0.22 1.56 0.00", "O 4.61 0.28 1.69 0.23"]}, "spin_on_all_atoms_by_element": {"HSE06": {"Hf": -0.04, "O": 1.03, "Sr": 0.0, "Y": 0.0}, "DD-PBE0": {"Hf": -0.03, "O": 1.03, "Sr": 0.0, "Y": 0.0}, "r²SCAN": {"Hf": -0.04, "O": 1.04, "Sr": 0.0, "Y": 0.0}, "PBEsol": {"Hf": -0.03, "O": 1.03, "Sr": 0.0, "Y": 0.0}}, "isotopes": {"⁸⁷Sr": {"I": "9/2", "γ/2π_MHz/T": -1.851, "Q_barn": 0.305, "natural_abundance_percent": 7.0, "tests_on_radicals": {"with s-like spin": {"all_electron_a_in_HSE06_MHz": -405, "VASP's_error_percent": {"HSE06": -2, "r²SCAN": 24, "PBEsol": -1}}, "VASP's_error_in_b_in_HSE06_percent": 8}}, "⁸⁹Y": {"I": "1/2", "γ/2π_MHz/T": -2.095, "natural_abundance_percent": 100.0, "tests_on_radicals": {"with pure d spin": "none", "with s-like spin": {"all_electron_a_in_HSE06_MHz": -782, "VASP's_error_percent": {"HSE06": 3, "r²SCAN": 4, "PBEsol": 3}}, "VASP's_error_in_b_in_HSE06_percent": 8}}, "¹⁷O": {"I": "5/2", "γ/2π_MHz/T": -5.774, "Q_barn": -0.0256, "natural_abundance_percent": 0.038, "tests_on_radicals": {"with s-like spin": {"all_electron_a_in_HSE06_MHz": -275, "VASP's_error_percent": {"HSE06": 3, "r²SCAN": 15, "PBEsol": 6}}, "with pure p spin": {"all_electron_a_in_HSE06_MHz": -58.8, "VASP's_error_percent": {"HSE06": 5, "r²SCAN": 69, "PBEsol": 19}}, "VASP's_error_in_b_in_HSE06_percent": 2}}, "¹⁷⁷Hf": {"I": "7/2", "γ/2π_MHz/T": 1.728, "Q_barn": 3.37, "natural_abundance_percent": 18.6, "tests_on_radicals": {"with pure d spin": "none", "with s-like spin": {"all_electron_a_in_HSE06_MHz": 511, "VASP's_error_percent": {"HSE06": 10, "r²SCAN": 10, "PBEsol": 12}}, "VASP's_error_in_b_in_HSE06_percent": -7}}}, "about_the_shells": "No symmetry was imposed on the runs. The approximate point group has those of the crystal's operations that keep the nearby atoms within 0.07 Å (0.2 Å in a flexible network, if its bonds match), and the main spins and their couplings within 15%, in HSE06 or on a mesh if one was run. Spins and tensors are averaged over it, since the supercell and its k-point often have less symmetry than the defect. Where they split like nuclei by more than that, the group found is too low. A shell is the nuclei of one element that lie about as far from the defect's middle and whose principal values match within about 5% of the largest, by symmetry or by chance. Its values are their mean, and its place, neighbours and axis are those of one of them. Only the defect's own atoms, those with the most spin and the most strongly coupled are given, and none that lies nearly as close to the defect's image in the next cell. The values are for one frozen structure, whose spin can be gathered on fewer atoms than ESR finds. A real centre that hops or tunnels between like distortions shows their average, and one on another of the host's sites may differ.", "approximate_point_group": "C1", "shells": [{"nucleus": "⁸⁷Sr", "count": 1, "role": "the defect's own", "place_Å": "1.40 -1.18 -0.14", "from_the_nearest_atom_with_the_most_spin_Å": 2.47, "neighbours": "8 O at 2.33 to 2.86 Å", "spin_on_each_atom": {"HSE06": 0.0, "DD-PBE0": 0.0, "r²SCAN": 0.0, "PBEsol": 0.0}, "spin_in_its_sphere_in_HSE06": {"s": -0.001, "p": 0.001, "d": -0.001}, "isotropic_a_MHz": {"HSE06": 0.8, "DD-PBE0": 0.77, "r²SCAN": 1.14, "PBEsol": 0.68}, "axial_b_MHz": {"HSE06": -0.62, "DD-PBE0": -0.61, "r²SCAN": -0.6, "PBEsol": -0.57}, "principal_values_in_HSE06_MHz": [1.44, 1.4, -0.43], "axis_of_b_in_HSE06": "0.27 0.27 0.92", "quadrupole_coupling_eQVzz/h_MHz": {"HSE06": -87.4, "DD-PBE0": -87.3, "r²SCAN": -87.9, "PBEsol": -83.6}, "η_in_HSE06": 0.73}, {"nucleus": "⁸⁹Y", "count": 1, "role": "the defect's own", "place_Å": "-1.40 1.18 0.14", "from_the_nearest_atom_with_the_most_spin_Å": 4.34, "neighbours": "8 O at 2.10 to 2.53 Å", "spin_on_each_atom": {"HSE06": 0.001, "DD-PBE0": 0.001, "r²SCAN": 0.001, "PBEsol": 0.001}, "spin_in_its_sphere_in_HSE06": {"p": 0.001}, "isotropic_a_MHz": {"HSE06": -0.36, "DD-PBE0": -0.34, "r²SCAN": -0.23, "PBEsol": 0.3}, "axial_b_MHz": {"HSE06": -0.31, "DD-PBE0": -0.34, "r²SCAN": -0.45, "PBEsol": -0.59}, "principal_values_in_HSE06_MHz": [-0.99, -0.06, -0.04], "axis_of_b_in_HSE06": "0.49 -0.14 0.86"}, {"nucleus": "¹⁷O", "count": 1, "role": "the one with the most spin in HSE06", "place_Å": "2.34 -0.16 1.90", "neighbours": "2 Hf at 2.10 to 2.12 Å, 1 O at 2.33 Å and 1 Sr at 2.47 Å", "spin_on_each_atom": {"HSE06": 0.705, "DD-PBE0": 0.684, "r²SCAN": 0.629, "PBEsol": 0.528}, "spin_in_its_sphere_in_HSE06": {"s": 0.011, "p": 0.584}, "isotropic_a_MHz": {"HSE06": -50.6, "DD-PBE0": -46.4, "r²SCAN": -84.4, "PBEsol": -27.6}, "core's_part_of_a_in_HSE06_MHz": 93.3, "axial_b_MHz": {"HSE06": -109, "DD-PBE0": -106, "r²SCAN": -98.5, "PBEsol": -80.5}, "principal_values_in_HSE06_MHz": [-269, 59.3, 57.9], "axis_of_b_in_HSE06": "0.85 0.51 -0.13", "quadrupole_coupling_eQVzz/h_MHz": {"HSE06": -12.1, "DD-PBE0": -11.7, "r²SCAN": -10.5, "PBEsol": -8.28}, "η_in_HSE06": 0.21}, {"nucleus": "¹⁷O", "count": 1, "place_Å": "4.61 0.28 1.69", "from_the_nearest_atom_with_the_most_spin_Å": 2.33, "neighbours": "3 Hf at 2.06 to 2.22 Å and 1 O at 2.33 Å", "spin_on_each_atom": {"HSE06": 0.226, "DD-PBE0": 0.236, "r²SCAN": 0.249, "PBEsol": 0.263}, "spin_in_its_sphere_in_HSE06": {"s": 0.007, "p": 0.199}, "isotropic_a_MHz": {"HSE06": -42.0, "DD-PBE0": -39.7, "r²SCAN": -50.7, "PBEsol": -27.0}, "core's_part_of_a_in_HSE06_MHz": 32.3, "axial_b_MHz": {"HSE06": -37.8, "DD-PBE0": -39.2, "r²SCAN": -40.8, "PBEsol": -41.1}, "principal_values_in_HSE06_MHz": [-118, -4.51, -3.82], "axis_of_b_in_HSE06": "0.98 -0.09 -0.16", "quadrupole_coupling_eQVzz/h_MHz": {"HSE06": -3.29, "DD-PBE0": -3.43, "r²SCAN": -3.47, "PBEsol": -3.58}, "η_in_HSE06": 0.66}, {"nucleus": "¹⁷O", "count": 1, "place_Å": "-0.26 0.15 1.79", "from_the_nearest_atom_with_the_most_spin_Å": 2.61, "neighbours": "2 Hf at 2.06 Å, 1 Y at 2.25 Å and 1 Sr at 2.86 Å", "spin_on_each_atom": {"HSE06": 0.056, "DD-PBE0": 0.059, "r²SCAN": 0.073, "PBEsol": 0.087}, "spin_in_its_sphere_in_HSE06": {"s": 0.002, "p": 0.051}, "isotropic_a_MHz": {"HSE06": -12.1, "DD-PBE0": -11.6, "r²SCAN": -15.8, "PBEsol": -9.86}, "core's_part_of_a_in_HSE06_MHz": 8.24, "axial_b_MHz": {"HSE06": -9.89, "DD-PBE0": -10.3, "r²SCAN": -12.3, "PBEsol": -13.6}, "principal_values_in_HSE06_MHz": [-31.8, -2.3, -2.05], "axis_of_b_in_HSE06": "0.92 -0.40 -0.01", "quadrupole_coupling_eQVzz/h_MHz": {"HSE06": 0.96, "DD-PBE0": 0.98, "r²SCAN": 1.06, "PBEsol": 1.12}, "η_in_HSE06": 0.73}, {"nucleus": "¹⁷⁷Hf", "count": 1, "place_Å": "3.89 -1.47 2.49", "from_the_nearest_atom_with_the_most_spin_Å": 2.12, "neighbours": "7 O at 2.06 to 2.20 Å", "spin_on_each_atom": {"HSE06": -0.018, "DD-PBE0": -0.018, "r²SCAN": -0.017, "PBEsol": -0.013}, "spin_in_its_sphere_in_HSE06": {"s": -0.001, "p": -0.001, "d": -0.019}, "isotropic_a_MHz": {"HSE06": -21.5, "DD-PBE0": -20.7, "r²SCAN": -20.6, "PBEsol": -16.8}, "axial_b_MHz": {"HSE06": 0.61, "DD-PBE0": 0.58, "r²SCAN": 0.53, "PBEsol": 0.37}, "principal_values_in_HSE06_MHz": [-22.6, -21.6, -20.3]}, {"nucleus": "¹⁷⁷Hf", "count": 1, "place_Å": "1.16 1.47 2.50", "from_the_nearest_atom_with_the_most_spin_Å": 2.1, "neighbours": "7 O at 2.06 to 2.27 Å", "spin_on_each_atom": {"HSE06": -0.012, "DD-PBE0": -0.011, "r²SCAN": -0.012, "PBEsol": -0.01}, "spin_in_its_sphere_in_HSE06": {"s": -0.001, "p": -0.001, "d": -0.012}, "isotropic_a_MHz": {"HSE06": -19.5, "DD-PBE0": -18.7, "r²SCAN": -19.1, "PBEsol": -15.1}, "axial_b_MHz": {"HSE06": -0.7, "DD-PBE0": -0.66, "r²SCAN": -0.64, "PBEsol": -0.44}, "principal_values_in_HSE06_MHz": [-20.9, -18.9, -18.6], "axis_of_b_in_HSE06": "-0.65 0.71 0.28"}, {"nucleus": "¹⁷⁷Hf", "count": 1, "place_Å": "6.44 1.31 2.41", "from_the_nearest_atom_with_the_most_spin_Å": 4.39, "neighbours": "7 O at 2.02 to 2.25 Å", "spin_on_each_atom": {"HSE06": 0.002, "DD-PBE0": 0.002, "r²SCAN": 0.001, "PBEsol": 0.002}, "spin_in_its_sphere_in_HSE06": {"p": 0.001}, "isotropic_a_MHz": {"HSE06": 5.09, "DD-PBE0": 5.0, "r²SCAN": 4.09, "PBEsol": 2.33}, "axial_b_MHz": {"HSE06": 2.47, "DD-PBE0": 2.58, "r²SCAN": 2.71, "PBEsol": 3.01}, "principal_values_in_HSE06_MHz": [10.0, 2.7, 2.55], "axis_of_b_in_HSE06": "0.77 0.43 0.47"}], "agreement_between_methods": {"about": "Each is against HSE06. The overlap is 1 − Σ|s − s′|/Σ(|s| + |s′|) over all atoms, and is 1 where their spins are the same. The counts and the mean are over the shells above that have a principal value of 5 MHz or more in HSE06, and the mean is of the changes' sizes, in the principal value whose axis lies nearest to that of HSE06's largest. DD-PBE0 has nearly HSE06's share of exact exchange in this host, so their agreement is little test.", "DD-PBE0": {"overlap_of_the_atoms'_spins": 0.98, "shells_with_the_same_sign_of_a": "6 of 6", "same_strongest_shell": true, "mean_change_in_the_largest_principal_value_percent": 2}, "r²SCAN": {"overlap_of_the_atoms'_spins": 0.93, "shells_with_the_same_sign_of_a": "6 of 6", "same_strongest_shell": true, "mean_change_in_the_largest_principal_value_percent": 9}, "PBEsol": {"overlap_of_the_atoms'_spins": 0.83, "shells_with_the_same_sign_of_a": "6 of 6", "same_strongest_shell": true, "mean_change_in_the_largest_principal_value_percent": 19}}, "host_crystal": {"space_group": "Pca2_1", "primitive_cell_Å": ["0.0000 5.0301 0.0000", "0.0000 0.0000 5.0588", "5.2461 0.0000 0.0000"], "supercell_matrix": [[-2, 1, -1], [1, -2, -1], [-1, -2, 1]], "nearest_image_Å": 12.4}, "run_times": ["a rough start in PBEsol or PBEsol+U, an HSE06 relaxation, and the couplings in HSE06 and then in the three other methods, in VASP (144 atoms): 7,068 s on 16 vCPUs (Intel Xeon)."]}